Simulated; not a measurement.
{"film": "amorphous In–Ga oxide (In:Ga = 1:2)", "defect": "one H in an oxygen vacancy", "method": "Plane-wave PAW DFT in VASP 6.6.1, with the potentials In_d, Ga_d_GW, Zn, O and H, at 450 eV, in a periodic amorphous cell of about 72 metal atoms, made self-consistent at the one k-point (¼, ¼, ¼). Each run begins with a rough one in PBEsol, which in a charged cell gives a BRMIX warning, as it starts from neutral atoms. Every run is a single point at a structure that r²SCAN relaxed in our DFT code, in a cell that a learned potential had quenched. A defect's structure is a minimum from a search about one site. It needn't be the lowest there, nor its charge the stable one. The cell has one defect for about 100 O, and a uniform background cancels any charge. Its O are matched to the perfect film's by the least movement, which also names any vacant site, and a distance from the defect is from the nearest of that site and its H. r²SCAN and LAK are meta-GGAs, and HSE06 is a screened hybrid. A shift is a core electron's binding energy, as XPS sees it, less its element's mean in the perfect cell. An initial-state shift has no hole, and is that of the depth of r²SCAN's 1s level, for the metals too. A shift with the hole comes from the cost in total energy of taking an electron from one atom's O 1s, In 3d, Ga 2p or Zn 2p shell and out of the cell, while the valence electrons relax, without spin, and the atoms and the other core electrons are held. That cost less the 1s level's depth is set against its mean over eight O, or two atoms of that metal, drawn at random from the perfect cell, and the difference is added to the initial-state shift. A defect's cell is aligned with the perfect one on the levels of the half of the atoms that lie furthest from the defect. The atoms described are any hydroxyl's O, the nearest metal to any H on metal and, where electrons are trapped, the nearby metal or pair of metals whose spheres gain most s electrons in r²SCAN. Beside an H, those must also match the metals that hold the electrons in our DFT code. If that leaves no O or no metal, the most changed one is added, which is that within 4 Å whose 1s level the defect moves most, up or down. In, Ga and Zn count as bonded to O within 2.65, 2.35 and 2.5 Å, and to H within 2.45, 2.2 and 2.25, and H to O within 1.3.", "film's_making": "The film is modelled by 8 cubic, periodic and stoichiometric cells of 180 atoms, with no surface and no hydrogen of their own. A learned potential cooled each from a melt, at 10 K/ps from 1,900 to 700 K, at no pressure. r²SCAN relaxed the cells to zero pressure, though a cube keeps a shear stress of about 1 GPa, and aged them: it put a vacancy (neutral, and +2) or a proton at each O, or a hydride beside each metal atom, relaxed, undid that and relaxed again, and kept any form that was over 0.04 eV lower with no O–O or metal–metal bond. A wider search can still find lower ones. A sputtered or ALD film isn't made so, and its structure may differ.", "known_errors": "An initial-state shift can have the wrong sign beside a defect: in our first 450 or so defects, r²SCAN's hole added 0.4 to 1.0 eV at a hydroxyl, and took 0.3 to 1.0 eV from a metal with trapped electrons, 0.2 ± 0.1 from a hydride's metal and 0.1 ± 0.2 from an O beside a vacancy. Beside a charged defect that was alone, with no free carriers, the shifts would be roughly 0.2 eV higher for each positive charge and lower for each negative one, which can be 100% of them, and that isn't added. The few drawn atoms leave the zero of the shifts with a hole unsure by about 0.04 eV, or 8% of a shift of 0.5 eV. In five defects' cells, a cutoff of 600 eV or four k-points moved r²SCAN's shifts by at most 0.01 eV, or 2% of their mean size. Between gases, such shifts were within about 5% of those of PySCF with all electrons, though each metal had only two or three gases. No larger cell was tried, and no second code has repeated a film.", "lab_check": "Against hydroxyls' measured O 1s shifts in eight crystalline hydroxides and oxyhydroxides, r²SCAN's were 14% (0.16 eV) off on average, mostly too small, which passes our bar of 25%. LAK's and HSE06's were 12% off. In amorphous InGaZnO₄, ZnGa₂O₄ and ZnAl₂O₄, seven separations of O 1s from a metal's line, less the same in that metal's own oxide, were 92% (0.23 eV) off in r²SCAN, which misses that bar, though the sources themselves scatter by 0.1 to 0.3 eV. The shifts of metal–metal bonds in GaSe and InSe had the right sign and were 33% too small, but are too few for a test. No shift at a vacancy or a hydride was checked.", "series": "XPS shifts: single H atoms in oxygen vacancies in amorphous In–Ga oxide (In:Ga = 1:2)", "cell": {"name": "cell 3, site 99", "atoms_with_no_defect": "In24 Ga48 O108", "side_Å": 12.97, "film's_density_g/cm³": 5.82}, "charge": "+1", "hydrogen_is": "H on metal", "metals_about_the_vacant_site_in_the_perfect_film": "Ga3", "atoms_within_4_Å_of_the_defect_or_described_below,_by_their_numbers_in_this_cell,_xyz_in_Å": "the vacant site: -0.48 0.17 -0.14; H 179: 0.00 0.00 0.00; Ga 62: 0.71 -1.28 -0.62; Ga 30: -0.13 2.02 -0.14; O 72: -1.91 1.38 -0.36; Ga 59: -2.83 0.52 0.97; O 138: 2.40 -0.56 -0.99; O 173: -1.69 -0.19 2.24; O 75: 1.81 0.16 1.99; O 152: 1.77 2.16 -0.01; O 78: -0.24 -1.92 -2.07; Ga 61: 2.76 0.60 0.43; O 168: -0.35 2.67 1.55; O 132: 1.07 -2.84 0.30; In 3: 0.01 1.12 2.88; O 156: -0.28 3.00 -1.70; O 109: -1.97 -2.77 0.07; O 136: -1.11 0.89 -3.32; In 7: -2.29 2.21 -2.24; O 139: -3.91 -0.77 0.13; Ga 58: -2.02 -2.69 -1.80; O 172: 1.60 -0.12 -3.59", "atoms": [{"line": "O 1s of atom 156", "is": "the most changed O within 4 Å", "neighbours_(and_how_many_O_each_metal_has)": "Ga at 1.80 Å (4 O), Ga at 1.85 Å (4 O), In at 2.22 Å (6 O)", "from_the_defect_Å": 3.24, "in_the_perfect_film": "Ga at 1.81 Å (4 O), Ga at 1.83 Å (4 O), In at 2.21 Å (5 O)", "moved_from_there_Å": 0.09, "initial-state_shift_in_r²SCAN_eV": 0.16, "of_which_the_change_from_the_perfect_film_eV": -0.29, "shift_with_the_hole_eV": {"r²SCAN": 0.34, "LAK": 0.36, "HSE06": 0.33}}, {"line": "Ga 2p of atom 62", "is": "the nearest metal to an H on metal", "neighbours": "O at 1.84, 1.86 and 1.88 Å; H at 1.59 Å; nearest metal Ga at 2.97 Å", "from_the_defect_Å": 1.59, "in_the_perfect_film": "O at 1.85, 1.85, 1.85 and 1.88 Å; nearest metal Ga at 3.08 Å", "moved_from_there_Å": 0.14, "initial-state_shift_in_r²SCAN_eV": -0.02, "of_which_the_change_from_the_perfect_film_eV": -0.08, "shift_with_the_hole_eV": {"r²SCAN": -0.11, "LAK": -0.14, "HSE06": -0.13}}], "other_atoms_within_4_Å": {"columns": "the atom (and its neighbours), its distance from the defect in Å, its initial-state shift in r²SCAN, and the change in that from the perfect film, in eV", "rows": ["Ga 30 (4 O and 1 H, was 4 O) 1.89 0.02 0.03", "O 72 (InGa2, was In2Ga) 1.89 -0.11 0.17", "Ga 59 (4 O) 2.62 0.09 -0.10", "O 138 (Ga3) 2.66 0.03 -0.15", "O 173 (InGa2) 2.69 0.11 -0.09", "O 75 (InGa2) 2.70 -0.49 -0.10", "O 152 (InGa2) 2.79 0.08 -0.17", "O 78 (Ga3) 2.84 0.21 -0.05", "Ga 61 (5 O) 2.86 -0.34 -0.07", "O 168 (In2Ga) 3.02 -0.37 0.22", "O 132 (InGa2) 3.05 -0.08 -0.13", "In 3 (5 O, was 6 O) 3.08 0.06 0.28", "O 109 (InGa2) 3.30 0.29 -0.13", "O 136 (In2Ga) 3.32 -0.71 -0.17", "In 7 (6 O, was 5 O) 3.44 -0.47 -0.15", "O 139 (InGa2) 3.56 0.22 -0.08", "Ga 58 (5 O) 3.64 0.15 -0.11", "O 172 (InGa2) 3.94 -0.24 -0.02"]}, "initial-state_shifts_in_r²SCAN_of_the_cell's_107_O": {"mean_change_from_the_perfect_film_of_the_13_within_4_Å_eV": -0.08, "greatest_eV": {"here": 1.0, "at_the_same_sites_in_the_perfect_film": 1.06}, "number_over_+0.8_eV": {"here": 1, "at_the_same_sites_in_the_perfect_film": 1}}, "rough_addition_to_the_shifts_beside_the_defect_if_it_were_alone,_with_no_background_or_free_carriers,_as_a_point_charge_in_the_film's_calculated_static_permittivity_eV": 0.2, "mean_seconds_for_one_hole_on_16_vCPUs,_with_the_last_two_starting_from_r²SCAN's_orbitals": {"the start in PBEsol": 345, "r²SCAN": 526, "LAK": 618, "HSE06": 3375}, "run_times": ["r²SCAN ground state, with core levels and field gradients, in VASP, 2 runs (180 atoms): 724 to 1,068 s each on 16 vCPUs (AMD EPYC, Intel Xeon).", "single points with a core hole in r²SCAN, then LAK, then HSE06, in VASP, 2 runs (180 atoms): 4,192 to 5,540 s each on 16 vCPUs (Intel Xeon).", "LAK ground state, with core levels and field gradients, in VASP (180 atoms): 1,238 s on 16 vCPUs (AMD EPYC).", "HSE06 ground state, with core levels and field gradients, in VASP (180 atoms): 4,074 s on 16 vCPUs (AMD EPYC)."]}